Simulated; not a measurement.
{"formula": "Zr3CuGa3", "space_group": "C2/m", "property": "orbital make-up of the electronic states", "method": {"name": "r²SCAN, with Löwdin's projections of the states", "program": "our DFT code", "known_error": "In our tests on 61 crystals, our DFT code and VASP agreed within 0.05 eV on a centre and 1 point on a share nine times in ten, but another choice of orbitals often changes a share by 10 to 60% of itself, and typically moves a centre by 0.1 eV, or by 0.3 for an early metal's d and 0.7 for a metal's p."}, "notes": ["Our DFT code projects the states on free atoms' orbitals, made orthogonal by Löwdin's method, and our own script averages over energy, so counts and shares are approximate.", "A shell's centre is the mean energy of the middle 80% of its filled states, over all its element's atoms, and its marks are the means around their 10% and 90% points. Its count includes its share of the bonds, so a formally empty shell has one too.", "Energies are from the Fermi level, and states are counted down to −12 eV, or −17 for Zr 4d, Ga 4s and Ga 4p. A shell may have gaps between its marks, so its centre is a mean and needn't be a level. Weight in a distant band can pull a mark far out, and the centre too.", "Densities of states are of both spins, and are converged to about 5%, except beside narrow peaks and in dips. Those at the Fermi level are averaged over about 0.1 eV, so beside a steep edge they take in its tail.", "The rest of the states lies in shells that aren't named, such as most elements' outer s, or in no orbital, as between the atoms. Most metals' empty p shells aren't projected on, so their neighbours' counts and shares take in part of that weight."], "caution": "The crystal's structure or ground state is in some doubt; see the notes after the results.", "structure": {"cell": {"a": 10.107, "b": 4.01, "c": 13.218, "beta": 109.65}, "sites": [["Zr", "4i", 0.0258, 0, 0.3772], ["Zr", "4i", 0.1055, 0, 0.9215], ["Zr", "4i", 0.2407, 0, 0.2248], ["Cu", "4i", 0.2613, 0, 0.6068], ["Ga", "4i", 0.3659, 0, 0.4548], ["Ga", "4i", 0.3838, 0, 0.9255], ["Ga", "4i", 0.4731, 0, 0.7683]], "relaxed_in": "r²SCAN", "starting_structure": "a calculated one from the Alexandria database"}, "values": {"filled_shells": {"Zr 4d": {"electrons_per_atom": 3.0, "centre_eV": -1.65, "lower_mark_eV": -5.3, "upper_mark_eV": -0.3}, "Cu 3d": {"electrons_per_atom": 9.6, "centre_eV": -3.47, "lower_mark_eV": -4.1, "upper_mark_eV": -2.5}, "Ga 4s": {"electrons_per_atom": 1.1, "centre_eV": -6.7, "lower_mark_eV": -8.8, "upper_mark_eV": -2.8}, "Ga 4p": {"electrons_per_atom": 2.5, "centre_eV": -2.45, "lower_mark_eV": -6.1, "upper_mark_eV": -0.7}}, "states_at_the_fermi_level_per_eV_per_atom": 0.53, "mean_states_per_eV_per_atom_in_ranges_from_the_fermi_level": {"−1.5 to 0 eV": 0.83, "−0.3 to 0 eV": 0.55, "0 to 0.3 eV": 0.55, "0 to 1.5 eV": 0.44}, "shares_at_the_fermi_level_percent": {"Zr 4d": 76, "Ga 4p": 14, "Cu 3d": 4, "Ga 4s": 1, "the rest": 5}, "states_at_the_fermi_level_per_eV_per_atom_of_its_element": {"Zr 4d": 0.94, "Cu 3d": 0.14, "Ga 4s": 0.009, "Ga 4p": 0.18}}, "ground_state": {"method": "r²SCAN", "program": "our DFT code", "energy_above_hull_meV_per_atom": 13, "magnetic_order": "ferromagnetic", "kind_of_order_is_decided_in_this_method": false}, "notes_on_the_results": {"notes": ["Within 1.5 eV of the Fermi level the density of states, per eV and atom and averaged over about 0.1 eV, is highest (1.04) at −1.05 eV. It stays above half of that from −2.23 to −0.12 eV, which reaches beyond those 1.5 eV. Within 1.5 eV of the Fermi level it is lowest (0.34) at +1.15 eV.", "The remaining notes are on the crystal's structure and ground state.", "The magnetic order is undecided, since the lowest states are too close to rank with confidence. DFT often gives a metal weak moments that the real one lacks, so this one's may not be real."]}, "run_times": {"this_property": ["Our DFT code, r²SCAN single point with density of states (14 atoms, 10×10×10 k-mesh, 18×18×18 k-mesh for the density of states, spin-polarised): 8.9 min on 16 vCPUs (AMD EPYC)."]}}